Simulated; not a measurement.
{"step": "Mo(OH)Cl2* → Mo(OH)Cl* + Cl*", "face": "β-Mo₂N(001)", "about": "Part of a network of reactions for the thermal atomic layer deposition of Mo2N on itself. The slab was cut from the crystal at rev-vdW-DF2's lattice (a = 4.244, c = 7.987 Å), and is 10.3 Å thick, with its lowest 67% of atoms held and Mo and N outermost. In rev-vdW-DF2 it had the lowest surface energy of 12 endings with the film's own formula, of 8 low-index faces that aren't polar, each in its smallest cell. In rev-vdW-DF2's tests of this slab with Cl, CO and an adatom, a finer k-mesh than the energies' moved an energy of adsorption by up to 0.03 eV (1.3%), a wider cell (where the site was the same) by 0.01 eV (0.4%), and more held layers by 0.01 eV (0.6%), where the percentages are of those energies' mean size. In rev-vdW-DF2 3.5% of the bulk crystal's phonon modes are imaginary, down to 125i cm⁻¹, so it may distort, though this slab didn't. By that functional's static energies this ending would take up more N wherever the film is stable, so a lone fragment here binds to a face that would probably be partly covered. Vibrations are taken on a rigid slab, so by the reduced mass the stretch of a bond to one of its N, other than H's, can be a quarter or more too low. The film is taken to be this form of the crystal, though it may grow in another, or be amorphous.", "method": "Plane-wave PAW DFT in our DFT code. rev-vdW-DF2 made the structures and vibrations, from starts that learned potentials proposed, and r²SCAN+rVV10, optB88-vdW and RPBE are single points on those structures. optB88-vdW is close kin to rev-vdW-DF2, so their agreement shows little, and RPBE has no dispersion, so it binds large fragments too weakly. A star marks what is adsorbed. Each fragment is alone in its cell on a clean face, where a film that grows is crowded and rough. Energies are electronic, with no zero-point energy unless they say so. The slab is Mo72N36, with its lowest 72 atoms held, in a cell of 1.08 nm² by 27.5 Å, with a dipole correction. Its k-mesh is 2×2 shifted for structures and 3×3 shifted for energies, which are extrapolated from a Gaussian smearing of 0.2 eV. Each energy had a search for lower electronic states. rev-vdW-DF2's also tested for a magnet, and the other methods have spin only where it found one. Wavenumbers are with the slab held still, so by the reduced mass the stretch of a bond to one of its atoms is too low, by up to about half where that atom is much the lighter. Reactants and products are each at their lowest found, and apart, from runs that aren't among those timed here. Atoms count as bonded within 1.22 times the sum of their covalent radii plus 0.1 Å, and hollows of different stacking aren't told apart.", "search": "The learned potential PET-MAD began 18 scans and 40 guesses with the bonds half made, and refined the lowest, which it also tried at 24 other places. Another learned potential climbed from 32 copies of the lowest tops. DFT tried 3 of the lowest paths, and a lower one may exist. Moves between sites and conformers are taken to be faster than the step. One calculator jumped between all these structures, which is the likely cause of any warning on its trajectory's energy.", "known_errors": ["Against 15 barriers of small molecules on Ru, Rh, Ir and NiAl, derived from measurements (three are those of functionals that match molecular beams, one of them RPBE), the mean absolute error was 0.41 eV (46% of the mean size) in rev-vdW-DF2, 0.50 (55%) in r²SCAN+rVV10, 0.35 (39%) in optB88-vdW and 0.16 (18%) in RPBE. On average rev-vdW-DF2 put the 7 from the gas 0.56 eV (77%) too low, the 5 splittings on the surface 0.29 eV (31%) too low and the 3 recombinations 0.28 eV (22%) too high. In rev-vdW-DF2, 29 differences between them of over 0.2 eV (0.87 on average) were 58% off, and 86% had the right sign. So rev-vdW-DF2 missed our pass mark (0.2 eV and 25%, with differences under 50% off and 85% right in sign). RPBE met it. Trends between faces are barely tested. No measured case had a halogen, a precursor or a large ligand, or was on Mo or a silicide.", "In all 26 whole reactions that were checked against tabulated enthalpies (of metal halides, carbonyls and RuO₄), all four methods put the way from the gaseous precursor to the film too far uphill, by a mean 1.6 to 1.9 eV a molecule (47% to 57% of the mean size). Their spread doesn't show this error, and how it's shared among the steps is unknown.", "A random 162 steps were searched again on PET-MAD alone, about three times as hard and from another seed. In rev-vdW-DF2 its top was over 0.1 eV lower (about 14% of a typical barrier) in 24, and that much higher in 11. Only 10 of the lower ones were converged saddles that lead to the products, and those were at most 0.5 eV lower.", "As a test of the program alone, VASP made r²SCAN+rVV10 single points on the same structures for 1099 steps of smaller fragments without spin. Its barriers differed from our DFT code's by a mean 0.004 eV (0.6% of their mean size), and by at most 0.03."], "outcome": "The top is a saddle that was converged on DFT's forces, with a negative curvature along its mode. DFT relaxations from its two sides gave the structures before and after it. Those could stop at 0.05 eV/Å, so either may be a shelf and no true minimum.", "top_above_the_reactants_eV": {"rev-vdW-DF2": 0.04, "r²SCAN+rVV10": 0.04, "optB88-vdW": 0.03, "RPBE": 0.03, "range": "0.01 eV, of values near zero (0.01 eV without RPBE)"}, "reaction_energy_eV": {"rev-vdW-DF2": -0.21, "r²SCAN+rVV10": -0.15, "optB88-vdW": -0.21, "RPBE": -0.18, "range": "0.06 eV, 32% of their mean size (0.06 eV without RPBE)", "signs": "agree"}, "rates": {"about": "By transition-state theory, at kT/h over the highest in free energy of the top and the two sides, with no tunnelling, diffusion or count of equivalent paths. Where two fragments meet, a constant is per site, and is to be multiplied by both coverages. The adsorbate's atoms vibrate harmonically on a rigid slab, with imaginary modes and those under 50 cm⁻¹ raised to that, which understates the entropy of what is loosely bound.", "°C": [200, 300, 400], "forward": {"rev-vdW-DF2_zero_point_change_to_the_top_eV": -0.01, "rev-vdW-DF2_prefactor_over_the_top_at_300_°C_per_s": "3.6e+12", "log10_rate_constant_per_s": {"rev-vdW-DF2": [12.2, 12.3, 12.3], "r²SCAN+rVV10": [12.2, 12.3, 12.3], "optB88-vdW": [12.3, 12.4, 12.4], "RPBE": [12.3, 12.4, 12.4], "range": [0.1, 0.1, 0.1], "range_without_RPBE": [0.1, 0.1, 0.1]}}, "backward": {"rev-vdW-DF2_zero_point_change_to_the_top_eV": 0.0, "rev-vdW-DF2_prefactor_over_the_top_at_300_°C_per_s": "2.2e+12", "log10_rate_constant_per_s": {"rev-vdW-DF2": [9.7, 10.2, 10.5], "r²SCAN+rVV10": [10.3, 10.7, 10.9], "optB88-vdW": [9.8, 10.2, 10.5], "RPBE": [10.1, 10.5, 10.8], "range": [0.6, 0.5, 0.4], "range_without_RPBE": [0.6, 0.5, 0.4]}}}, "in_rev-vdW-DF2": {"apart": {"Mo(OH)Cl2*": "Mo to 4 Mo; Cl to 1 Mo (×2); O to 1 Mo", "Mo(OH)Cl*": "Mo to 4 Mo; Cl to 1 Mo; O to 1 Mo", "Cl*": "Cl to 2 Mo"}, "along_the_path": {"before": {"eV_against_the_top_on_the_structures_mesh": -0.05, "parting_Mo1–Cl3_Å": 2.81, "bonded": "Mo to 4 Mo; Cl to 1 Mo (×2); O to 1 Mo"}, "top": {"eV_against_the_top_on_the_structures_mesh": 0.0, "parting_Mo1–Cl3_Å": 3.32, "bonded": "Mo to 4 Mo; Cl to 1 Mo (×2); O to 1 Mo"}, "after": {"eV_against_the_top_on_the_structures_mesh": -0.17, "parting_Mo1–Cl3_Å": 4.03, "bonded": "Mo to 4 Mo; Cl to 1 Mo; Cl to 2 Mo; O to 1 Mo"}}, "at_the_top": {"bonds_to_the_slab_Å": {"Mo1–Mo(s)": [2.3, 2.77, 2.81, 3.05], "Cl2–Mo(s)": [2.5], "Cl3–Mo(s)": [2.46], "O4–Mo(s)": [2.13]}, "own_bonds_Å": {"Mo1–Cl2": 2.39, "Mo1–O4": 2.04, "O4–H5": 0.98}, "bader_charge_e": -1.06, "bader_charges_e": {"Mo1": 0.72, "Cl2": -0.58, "Cl3": -0.63, "O4": -1.13, "H5": 0.56}, "work_function_eV": {"clean": 4.15, "with_it": 4.37}, "d_band_centre_of_the_bonded_atoms_when_clean_eV": -0.3, "largest_move_of_a_slab_atom_Å": 0.31, "wavenumbers_cm-1": "55i 88 90 111 126 189 199 210 237 307 361 506 670 766 3539", "structure_Å": "Mo1 0.00 0.00 1.56; Cl2 1.51 -1.72 2.25; Cl3 -2.53 -2.08 2.08; O4 -1.62 1.20 1.89; H5 -2.36 0.68 2.27; Mo(s) 1.12 1.15 -0.08; Mo(s) -1.78 -1.71 -0.23; Mo(s) 1.16 -1.78 -0.23; Mo(s) -1.76 1.26 -0.23"}}, "run_times": ["a search for a fragment's poses with the learned potential PET-MAD (113 atoms): 1,116 s on 16 vCPUs (AMD EPYC).", "a search for a step's saddles with the learned potential PET-MAD (113 atoms): 3,429 s on 16 vCPUs (Intel Xeon).", "rev-vdW-DF2 search for a saddle and its ends in our DFT code, with the learned potential PET-MAD choosing the steps, 2 runs (113 atoms): 591 to 2,915 s each on 16 vCPUs (AMD EPYC, Intel Xeon).", "rev-vdW-DF2 relaxation of a slab in our DFT code (108 atoms): 56 s on 16 vCPUs (AMD EPYC).", "rev-vdW-DF2 single point on a slab in our DFT code, with a search for lower electronic states, 3 runs (108 to 113 atoms): 31 to 1,487 s each on 16 vCPUs (AMD EPYC, Intel Xeon).", "r²SCAN+rVV10 single point on a slab in our DFT code, with a search for lower electronic states, 2 runs (108 to 113 atoms): 227 to 321 s each on 16 vCPUs (AMD EPYC).", "optB88-vdW single point on a slab in our DFT code, with a search for lower electronic states, 2 runs (108 to 113 atoms): 90 to 95 s each on 16 vCPUs (AMD EPYC, Intel Xeon).", "RPBE single point on a slab in our DFT code, with a search for lower electronic states, 2 runs (108 to 113 atoms): 61 to 122 s each on 16 vCPUs (AMD EPYC, Intel Xeon).", "searches for saddles and their ends with a learned potential, and not DFT (113 atoms): 23 s on one shared H100.", "rev-vdW-DF2 force constants of an adsorbate by finite differences in our DFT code (113 atoms): 723 s on 16 vCPUs (AMD EPYC)."]}